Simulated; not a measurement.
{"formula": "Cs2RbTiBr6", "space_group": "Pmmn", "property": "Bader charges", "method": {"name": "r²SCAN+U+rVV10 (U = 1.4 eV on Ti), with Bader's analysis of the density", "program": "our DFT code", "known_error": "In our tests on over 100 crystals, our DFT code's and VASP's mean charges of an element differed by 0.01 e in the median, and by about 0.3 e at most, in perchlorates, where our DFT code's match a calculation with all the electrons."}, "notes": ["A Bader charge is not an oxidation state: in a salt it's usually smaller, and in an alloy it also counts how the atoms share the space.", "Our own script averages the atoms' charges, and gives any maximum of the density on a bond between two like atoms of a non-metal or metalloid to those atoms.", "The remaining notes are on the crystal's structure and ground state.", "In our tests on five chlorides and bromides, the gap in r²SCAN with a U was up to 1.5 eV too narrow.", "r²SCAN+U+rVV10 can choose the wrong magnetic order, or give one to a crystal that really has none.", "A U can give moments to a compound with one d electron that really has none, as it does the metal SrVO₃, and VO₂, whose ions really pair."], "caution": "The crystal's structure or ground state is in some doubt; see the notes after the results.", "values": {"mean_charges_e": {"Cs": 0.87, "Rb": 0.83, "Ti": 1.82, "Br": -0.73}, "mean_basin_volumes_Å3": {"Cs": 41.7, "Rb": 27.0, "Ti": 10.3, "Br": 41.3}}, "structure": {"origin_choice": 2, "cell": {"a": 7.764, "b": 11.507, "c": 8.637}, "sites": [["Cs", "4e", 0.25, 0.0175, 0.2113], ["Rb", "2a", 0.25, 0.25, 0.7109], ["Ti", "2b", 0.25, 0.75, 0.7841], ["Br", "4e", 0.25, 0.5236, 0.7859], ["Br", "4f", 0.5148, 0.25, 0.4259], ["Br", "4f", 0.5181, 0.25, 0.9996]], "relaxed_in": "r²SCAN+U+rVV10 (U = 1.4 eV on Ti)", "starting_structure": "a calculated one from the Alexandria database"}, "ground_state": {"method": "r²SCAN+U+rVV10", "program": "our DFT code", "energy_above_hull_meV_per_atom": 37, "magnetic_order": "ferromagnetic", "kind_of_order_is_decided_in_this_method": false}, "notes_on_the_results": {"notes": ["The basins leave out 5% of the cell, where the density is under 0.001 electrons per bohr³.", "The remaining notes are on the crystal's structure and ground state.", "The magnetic order is undecided, since the lowest states are too close to rank with confidence. The spins lie 7.8 Å or more apart and hardly couple, so they would be paramagnetic at all but the lowest temperatures.", "The gap depends on the order: in r²SCAN+U+rVV10 and on the same k-points, another state, with opposed spins and no net moment, has a gap that is 0.11 eV wider."]}, "run_times": {"this_property": ["Our DFT code, r²SCAN+U+rVV10 single point with Bader charges (20 atoms, 72 k-points, spin-polarised): 77 s on 16 vCPUs (Intel Xeon)."]}}